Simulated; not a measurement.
{"material": "W(110) on LaGaO₃(100) (orthorhombic perovskite structure)", "family": "metal films on oxides and halides", "design": {"metal": "W(110)", "substrate": "LaGaO3(100)"}, "interface": "W(110) on LaGaO₃(100) (orthorhombic perovskite structure)", "metal_structure": "bcc", "model": "A clean film on a clean face, at 0 K. It is strained to a common cell with at least six of its atoms to a layer, and never to a smaller one or a multiple of that, even where the two lattices match, so it usually meets the face at many different sites. The work of adhesion is the work to part them, or twice the metal's surface energy if that is less. The contact angle follows from it by the Young–Dupré equation.", "method": "r²SCAN+rVV10 with PAW at 450 eV, in the DFT code. The learned potential PET-MAD searched for the face's reconstruction and the film's placing, and DFT relaxed the lowest that it found, with the ceramic's lower half held and the film's outer layers rigid. There is no dipole correction. Each material's crystal and surface energy, and an insulator's band edges, were calculated once beforehand, and aren't among this design's timed runs.", "check_against_measurements": {"summary": "The work of adhesion was compared with published wetting, mostly read at second hand (Harding 1970, Ogino 1973, Li 1992, Gladkikh 2015, and others). Nearly all is of liquid drops, whose works were divided by 0.78, the median ratio of the liquids' measured tensions to the calculated surface energies. On 46 pairs, changes were 0.73 J/m² off, against 0.84 for predicting none, but changes of substrate alone were no better than predicting none, and Fe, Co and Ni on silica came out about 1 J/m² too low. So the least change is supported only for a change of metal. A single contact angle, fitted to all pairs, does better, at 0.60. Pairs that reacted in the laboratory were left out, though some are allowed here, such as Ti on MgO. The angle was not scored, and the height and the barrier are unchecked. Three pairs that were found later, on Y₂O₃ and BaTiO₃, were missed by 0.4 to 0.6 J/m², and leave those figures nearly as they are. Only 16 of the listed crystals were compared, so the rest are unchecked, as are films of Sb, Bi and compounds.", "properties": {"work of adhesion": {"bar": "missed, with an error in a change of 0.73 J/m² where at most 0.45 was allowed, and 73% of signs right where 80% were needed", "least_change_taken_as_resolved": "0.8 J/m²"}}, "failed": {"a work of adhesion's change between two substrates": "an error in a change of 0.68 J/m², against a bar of 0.45 and 0.60 for predicting no change"}}, "caution": "Some of these results are doubtful; see the notes after them.", "work_of_adhesion_J_per_m2": 2.39, "work_to_part_J_per_m2": 2.39, "work_to_part_before_sides_relax_J_per_m2": 4.69, "work_to_part_by_PET_MAD_J_per_m2": 1.87, "given_back_as_sides_relax_J_per_m2": {"film": 0.23, "ceramic": 2.07}, "contact_angle_degrees": 113, "metal_surface_energy_J_per_m2": 3.91, "ceramic_surface_energy_mean_of_both_faces_J_per_m2": 1.59, "first_layer_above_highest_ceramic_atom_angstrom": 1.3, "first_layer_to_nearest_ceramic_atom": {"W–O": {"least_angstrom": 2.05, "mean_angstrom": 2.14, "film_atoms": 6, "film_atoms_near_the_least": 6, "near_means_within_angstrom": 0.35}, "W–La": {"least_angstrom": 3.04, "mean_angstrom": 3.48, "film_atoms": 6, "film_atoms_near_the_least": 2, "near_means_within_angstrom": 0.35}, "W–Ga": {"least_angstrom": 2.75, "mean_angstrom": 3.18, "film_atoms": 6, "film_atoms_near_the_least": 4, "near_means_within_angstrom": 0.35}}, "in_the_top_angstrom_of_a_cell_of_the_bare_face": "3 O and 1 La", "area_angstrom2": 42.7, "film_principal_strains": [0.0059, 0.0016], "angle_as_laid_between_film_shortest_in_plane_bond_and_face_shortest_repeat_degrees": 0.0, "k_mesh": [5, 3, 1], "electron_barrier_with_HSE06_edges_eV": 1.57, "ceramic_HSE06_gap_on_its_mesh_eV": 5.53, "barrier_range_over_the_middle_atoms_eV": 0.39, "barrier_definition": "The bulk's HSE06 conduction edge, lined up on the electrostatic potential at the slab's middle atoms, less the slab's r²SCAN+rVV10 Fermi level. The range is the span of those atoms' line-ups. That span is between single sites of a thin, relaxed slab, and isn't the mean's error. In 173 test designs the innermost atoms alone moved the mean by at most about 0.25 eV.", "bulk_HSE06_and_r2SCAN_edges_seconds_on_16_CPUs": 175, "crystals": ["LaGaO₃ is indexed in Pnma, with a = 5.481 Å, b = 7.755 Å, c = 5.508 Å, as DFT relaxed it. It started from the Crystallography Open Database's entry 1526869, which PET-MAD relaxed first."], "structure_relaxed_by_PET_MAD": {"cell_angstrom": [[0.0, 5.508, 0.0], [-7.755, 0.0, 0.0], [0.0, 0.0, 29.672]], "elements": ["O", "O", "La", "O", "Ga", "Ga", "O", "La", "O", "O", "O", "O", "La", "O", "Ga", "Ga", "O", "La", "O", "O", "O", "O", "La", "O", "Ga", "Ga", "O", "La", "O", "O", "O", "O", "La", "O", "Ga", "Ga", "O", "La", "O", "O", "W", "W", "W", "W", "W", "W", "W", "W", "W", "W", "W", "W", "W", "W", "W", "W", "W", "W", "W", "W", "W", "W", "W", "W"], "positions_angstrom": [[-3.956, 1.738, 5.5], [-7.678, 1.739, 5.5], [-1.939, 2.637, 6.322], [-5.818, 5.125, 6.349], [-7.688, 0.156, 6.534], [-3.948, 0.156, 6.534], [-1.939, 0.157, 6.51], [-5.817, 2.717, 6.552], [-3.663, 3.988, 7.59], [-0.216, 3.988, 7.591], [-4.142, 1.181, 8.124], [-7.49, 1.181, 8.124], [-1.939, 5.438, 9.069], [-5.817, 3.125, 9.191], [-7.738, 2.772, 9.205], [-3.896, 2.772, 9.205], [-1.939, 2.422, 9.18], [-5.817, 0.006, 9.418], [-3.596, 4.251, 10.479], [-0.282, 4.251, 10.479], [-4.067, 1.55, 10.825], [-7.56, 1.553, 10.81], [-1.947, 2.774, 11.818], [-5.819, 5.197, 11.903], [0.001, 0.026, 11.988], [-3.874, -0.003, 11.986], [-1.939, 0.237, 12.096], [-5.814, 2.699, 12.126], [-3.871, 4.04, 13.38], [-0.011, 4.112, 13.439], [-4.231, 1.298, 13.543], [-7.392, 1.336, 13.528], [-1.896, 5.488, 14.549], [-5.899, 2.926, 15.234], [-0.162, 2.728, 14.868], [-3.715, 2.64, 14.859], [-1.934, 2.398, 14.164], [-5.79, 5.368, 14.599], [-3.755, 5.178, 15.959], [0.044, 5.754, 16.205], [-6.097, 5.641, 17.651], [-5.972, 8.332, 17.268], [-8.578, 7.338, 17.447], [-11.168, 6.511, 17.468], [-8.585, 4.464, 17.556], [-11.162, 9.208, 17.397], [-4.724, 4.593, 19.686], [-4.701, 7.386, 19.687], [-7.306, 6.45, 19.721], [-9.9, 5.511, 19.687], [-7.313, 9.164, 19.704], [-9.898, 8.261, 19.73], [-6.019, 5.514, 21.936], [-6.019, 8.268, 21.936], [-8.604, 7.35, 21.936], [-11.189, 6.432, 21.936], [-8.604, 4.596, 21.936], [-11.189, 9.186, 21.936], [-4.726, 4.596, 24.172], [-4.726, 7.35, 24.172], [-7.312, 6.432, 24.172], [-9.897, 5.514, 24.172], [-7.312, 9.186, 24.172], [-9.897, 8.268, 24.172]]}, "structure_relaxed_by_DFT": {"cell_angstrom": [[0.0, 5.508, 0.0], [-7.755, 0.0, 0.0], [0.0, 0.0, 29.672]], "elements": ["O", "O", "La", "O", "Ga", "Ga", "O", "La", "O", "O", "O", "O", "La", "O", "Ga", "Ga", "O", "La", "O", "O", "O", "O", "La", "O", "Ga", "Ga", "O", "La", "O", "O", "O", "O", "La", "O", "Ga", "Ga", "O", "La", "O", "O", "W", "W", "W", "W", "W", "W", "W", "W", "W", "W", "W", "W", "W", "W", "W", "W", "W", "W", "W", "W", "W", "W", "W", "W"], "positions_angstrom": [[-3.956, 1.738, 5.5], [-7.678, 1.739, 5.5], [-1.939, 2.637, 6.322], [-5.818, 5.125, 6.349], [-7.688, 0.156, 6.534], [-3.948, 0.156, 6.534], [-1.939, 0.157, 6.51], [-5.817, 2.717, 6.552], [-3.663, 3.988, 7.59], [-0.216, 3.988, 7.591], [-4.142, 1.181, 8.124], [-7.49, 1.181, 8.124], [-1.939, 5.438, 9.069], [-5.817, 3.125, 9.191], [-7.738, 2.772, 9.205], [-3.896, 2.772, 9.205], [-1.939, 2.422, 9.18], [-5.817, 0.006, 9.418], [-3.596, 4.251, 10.479], [-0.282, 4.251, 10.479], [-4.095, 1.548, 10.794], [-7.53, 1.549, 10.776], [-1.947, 2.779, 11.856], [-5.82, 5.185, 11.87], [0.009, 0.031, 11.976], [-3.874, -0.002, 11.979], [-1.933, 0.276, 12.034], [-5.812, 2.702, 12.139], [-3.837, 4.02, 13.302], [-0.038, 4.105, 13.388], [-4.204, 1.269, 13.5], [-7.412, 1.326, 13.479], [-1.883, 5.496, 14.505], [-5.851, 2.936, 15.103], [-0.126, 2.703, 14.872], [-3.758, 2.609, 14.868], [-1.94, 2.426, 14.179], [-5.786, 5.351, 14.59], [-3.722, 5.114, 15.872], [0.019, 5.726, 16.137], [-6.133, 5.614, 17.598], [-6.0, 8.328, 17.312], [-8.582, 7.367, 17.396], [-11.227, 6.527, 17.401], [-8.617, 4.508, 17.532], [-11.19, 9.229, 17.395], [-4.736, 4.614, 19.635], [-4.743, 7.391, 19.631], [-7.336, 6.467, 19.658], [-9.923, 5.53, 19.637], [-7.338, 9.19, 19.653], [-9.925, 8.264, 19.664], [-6.042, 5.532, 21.881], [-6.042, 8.285, 21.881], [-8.627, 7.367, 21.881], [-11.212, 6.449, 21.881], [-8.627, 4.614, 21.881], [-11.212, 9.203, 21.881], [-4.749, 4.614, 24.117], [-4.749, 7.367, 24.117], [-7.334, 6.449, 24.117], [-9.919, 5.532, 24.117], [-7.334, 9.203, 24.117], [-9.919, 8.285, 24.117]]}, "notes_on_the_results": {"warnings": ["This interface has reacted: the film has pulled 1 O out of place, breaking each one's shortest bond to the ceramic. So these works are not those of an intact interface.", "The ceramic's top, from which the height is taken, is at its highest O, and 0.40 Å above the bare face's. Of the atoms in its outer 1 Å, 3 of 4 O have risen by 0.14 to 0.40 Å, 2 of 2 Ga have risen by 0.18 Å, 1 of 4 O has sunk by 0.70 Å and 1 of 1 La has sunk by 0.35 Å.", "Relaxed from where they part, the two sides would give 2.46 J/m². The work to part is less, since a side lies lower when it's relaxed as it was first made."]}, "run_times": ["search of a film's placings with PET-MAD (64 atoms): 81 s on 16 vCPUs (AMD EPYC).", "r²SCAN+rVV10 relaxation of a slab, 5 runs (24 to 64 atoms): 30 to 306 s each on 16 vCPUs (AMD EPYC, Intel Xeon).", "r²SCAN+rVV10 levels of a slab (64 atoms): 35 s on 16 vCPUs (AMD EPYC)."]}